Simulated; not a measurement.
{"formula": "KH2PO3S", "space_group": "Cm", "property": "effective masses", "method": {"name": "r²SCAN without spin–orbit coupling or phonons, as the bare bands' conductivity masses, averaged over each edge's carriers at 300 K", "program": "The DFT code and BoltzTraP2 26.3.1", "known_error": "We have no test on bands as narrow as its holes', whose masses depend strongly on the functional, and whose real carriers often hop as small polarons, while in our tests the electrons' masses of 12 semiconductors were 8% off HSE06's."}, "notes": ["A carrier's mass is the harmonic mean over directions.", "The distance to the next band is the least at one k-point, among the states within 0.1 eV of the edge.", "Coordinates of k are in the reciprocal axes of the conventional cell.", "The remaining notes are on the crystal's structure and ground state.", "The gap in r²SCAN is typically 20 to 30% too narrow, by our tests."], "values": {"electron_mass_mₑ": 0.47, "electron_masses_by_direction_mₑ": {"at 20° from c": 0.42, "across that direction": 0.5}, "electron_density_of_states_mass_mₑ": 0.46, "effective_density_of_conduction_states_at_300_K_per_cm3": 7.8e+18, "conduction_bottom_at": "Γ", "distance_to_the_next_conduction_band_eV": 1.47, "hole_mass_mₑ": 7.4, "hole_masses_by_direction_mₑ": {"along b": 6.5, "at 5° from [10−1]": 7.4, "along [101]": 8.9}, "hole_density_of_states_mass_mₑ": 13, "effective_density_of_valence_states_at_300_K_per_cm3": 1.2e+21, "valence_top_at": "near k = (0, 0.24, 0.5)", "distance_to_the_next_valence_band_eV": 0.0}, "structure": {"cell": {"a": 6.51, "b": 6.311, "c": 5.925, "beta": 109.51}, "sites": [["K", "2a", 0, 0, 0], ["H", "4b", 0.1734, 0.1906, 0.5808], ["P", "2a", 0.5003, 0, 0.5001], ["O", "2a", 0.2612, 0, 0.4854], ["O", "4b", 0.1133, 0.305, 0.6627], ["S", "2a", 0.5461, 0, 0.1871]], "relaxed_in": "r²SCAN", "starting_structure": "a measured one from the Crystallography Open Database"}, "ground_state": {"method": "r²SCAN", "program": "dft", "energy_above_hull_meV_per_atom": 0, "magnetic_order": "none"}, "run_times": {"this_property": ["r²SCAN single point with band energies, 2 runs (8 atoms, 100 k-points): 8 s (bands at 1 k-point) and 17 s (bands at 138 k-points) on 4 vCPUs (AMD EPYC).", "r²SCAN single point with band energies, 4 runs (8 atoms, 100 k-points): from 7 s (bands at 255 k-points) to 10 s (bands at 320 k-points) on 16 vCPUs (AMD EPYC), summing to 35 s.", "BoltzTraP2, band interpolation and Boltzmann transport (8 atoms, 3 bands, 653 irreducible k-points): 14 s on 4 vCPUs (AMD EPYC).", "Together these used 12 vCPU-minutes."]}}